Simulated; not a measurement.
{"formula": "BaTe2F10", "space_group": "C2/c", "property": "Bader charges", "method": {"name": "r²SCAN+rVV10, with Bader's analysis of the density", "program": "our DFT code", "known_error": "In our tests on over 100 crystals, our DFT code's and VASP's mean charges of an element differed by 0.01 e in the median, and by about 0.3 e at most, in perchlorates, where our DFT code's match a calculation with all the electrons."}, "notes": ["A Bader charge is not an oxidation state: in a salt it's usually smaller, and in an alloy it also counts how the atoms share the space.", "Our own script averages the atoms' charges, and gives any maximum of the density on a bond between two like atoms of a non-metal or metalloid to those atoms.", "The values leave out spin–orbit coupling.", "The remaining notes are on the crystal's structure and ground state.", "The gap of a halide in r²SCAN+rVV10 is typically 25 to 35% too narrow, by our tests."], "values": {"mean_charges_e": {"Ba": 1.79, "Te": 2.79, "F": -0.74}, "mean_basin_volumes_Å3": {"Ba": 22.9, "Te": 15.1, "F": 13.8}}, "structure": {"cell": {"a": 17.112, "b": 4.816, "c": 9.992, "beta": 111.54}, "sites": [["Ba", "4e", 0, 0.04, 0.25], ["Te", "8f", 0.1606, 0.452, 0.5642], ["F", "8f", 0.061, 0.2538, 0.555], ["F", "8f", 0.0737, 0.4389, 0.8695], ["F", "8f", 0.1094, 0.2747, 0.1522], ["F", "8f", 0.1676, 0.0968, 0.4625], ["F", "8f", 0.2024, 0.2612, 0.7485]], "relaxed_in": "r²SCAN+rVV10", "starting_structure": "a calculated one from the Materials Project"}, "ground_state": {"method": "r²SCAN+rVV10", "program": "our DFT code", "energy_above_hull_meV_per_atom": 0, "magnetic_order": "none"}, "run_times": {"this_property": ["Our DFT code, r²SCAN+rVV10 single point with Bader charges (26 atoms, 108 k-points): 23 s on 16 vCPUs (AMD EPYC)."]}}